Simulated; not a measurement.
{"formula": "BaLaGa4", "space_group": "Immm", "property": "Bader charges", "method": {"name": "r²SCAN, with Bader's analysis of the density", "program": "our DFT code", "known_error": "In our tests on over 100 crystals, our DFT code's and VASP's mean charges of an element differed by 0.01 e in the median, and by about 0.3 e at most, in perchlorates, where our DFT code's match a calculation with all the electrons."}, "notes": ["A Bader charge is not an oxidation state: in a salt it's usually smaller, and in an alloy it also counts how the atoms share the space.", "Our own script averages the atoms' charges, and gives any maximum of the density on a bond between two like atoms of a non-metal or metalloid to those atoms.", "Electrons between the atoms, as in an electride, count as an atom's unless the density has a maximum there."], "structure": {"cell": {"a": 4.317, "b": 7.62, "c": 9.55}, "sites": [["Ba", "2a", 0, 0, 0], ["La", "2c", 0.5, 0.5, 0], ["Ga", "8l", 0, 0.333, 0.2369]], "relaxed_in": "r²SCAN", "starting_structure": "a calculated one from the Alexandria database"}, "values": {"mean_charges_e": {"Ba": 1.2, "La": 1.49, "Ga": -0.67}, "mean_basin_volumes_Å3": {"Ba": 27.6, "La": 26.0, "Ga": 25.9}}, "ground_state": {"method": "r²SCAN", "program": "our DFT code", "energy_above_hull_meV_per_atom": 47, "magnetic_order": "none"}, "run_times": {"this_property": ["Our DFT code, r²SCAN single point with Bader charges (6 atoms, 576 k-points): 25 s on 4 vCPUs (Intel Xeon)."]}}